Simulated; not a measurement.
{"series": "Ions by the loss of dmamp from M(dmamp)2, in the gas", "what_changes": "the central atom, M", "about": "These values are gathered from the members' own records, and the series may have further members that aren't given here. A pair of members is compared in the methods that have both. The methods disagree on it if two put it in opposite orders, each by more than any stated margin, and it's otherwise too close to tell if one is within that margin. Signs are counted likewise. A percentage is null where the mean size is within the margin. Agreement between methods doesn't show that they're right.", "quantities": [{"quantity": "the threshold at 0 K of dissociative attachment, with the electron on what is lost, in eV", "methods_and_checks": ["A threshold is the least energy that an electron has to bring for the parts at rest, with no barrier or resonance calculated, and a negative one means that the step gives out energy. Single points in PySCF, in a triple-zeta basis with diffuse functions (quadruple zeta for CCSD(T)), on ωB97X-D3(BJ) structures, with a shared spin–orbit shift and, unless the value is vertical, zero-point energy. A member may never have been made. Each ion has the lowest form that any start reached. Other isomers weren't searched for, and may lie lower. Thresholds of attachment aren't checked against measurements."], "members": [{"member": "e⁻ + Ni(dmamp)2 → Ni(dmamp) + dmamp⁻", "note": "In the reference determinant of B2GP-PLYP-D3(BJ), Ni(dmamp) is a mixture of spins (⟨S²⟩ is 1.64, against 0.75 for a pure doublet), which makes B2GP-PLYP-D3(BJ) less sure. In B2GP-PLYP-D3(BJ), Ni(dmamp) slid away from the electronic state that it started in.", "ωB97M-V": 2.61, "PBE0-D3(BJ)": 2.52, "r²SCAN-D4": 2.83, "B2GP-PLYP-D3(BJ)": 3.39}, {"member": "e⁻ + Ge(dmamp)2 → Ge(dmamp) + dmamp⁻", "ωB97M-V": 2.26, "PBE0-D3(BJ)": 2.11, "r²SCAN-D4": 2.06, "B2GP-PLYP-D3(BJ)": 2.27}, {"member": "e⁻ + Sn(dmamp)2 → Sn(dmamp) + dmamp⁻", "ωB97M-V": 2.15, "PBE0-D3(BJ)": 1.99, "r²SCAN-D4": 1.97, "B2GP-PLYP-D3(BJ)": 2.16}], "agreement": {"margin": 0.05, "all methods": {"on_each_member's_sign": {"agree": 3, "disagree": 0}, "on_each_pair's_order": {"agree": 3, "disagree": 0}}, "PBE0-D3(BJ) against ωB97M-V": {"on_each_member's_sign": {"agree": 3, "disagree": 0}, "on_each_pair's_order": {"agree": 3, "disagree": 0}, "mean_difference": -0.133, "mean_absolute_difference_as_percent_of_the_mean_size": 5.7, "mean_absolute_difference_in_changes_between_members_as_percent_of_their_mean_size": 15.2}, "r²SCAN-D4 against ωB97M-V": {"on_each_member's_sign": {"agree": 3, "disagree": 0}, "on_each_pair's_order": {"agree": 3, "disagree": 0}, "mean_difference": -0.0533, "mean_absolute_difference_as_percent_of_the_mean_size": 8.5, "mean_absolute_difference_in_changes_between_members_as_percent_of_their_mean_size": 91.3}, "B2GP-PLYP-D3(BJ) against ωB97M-V": {"on_each_member's_sign": {"agree": 3, "disagree": 0}, "on_each_pair's_order": {"agree": 3, "disagree": 0}, "mean_difference": 0.267, "mean_absolute_difference_as_percent_of_the_mean_size": 11.4, "mean_absolute_difference_in_changes_between_members_as_percent_of_their_mean_size": 167.4}}}, {"quantity": "the threshold at 0 K of dissociative ionisation, in eV", "methods_and_checks": ["A threshold is the least energy that an electron has to bring for the parts at rest, with no barrier or resonance calculated, and a negative one means that the step gives out energy. Single points in PySCF, in a triple-zeta basis with diffuse functions (quadruple zeta for CCSD(T)), on ωB97X-D3(BJ) structures, with a shared spin–orbit shift and, unless the value is vertical, zero-point energy. A member may never have been made. Each ion has the lowest form that any start reached. Other isomers weren't searched for, and may lie lower. The check that follows covers only the members that are marked as within it. On 16 measured thresholds of dissociative ionisation (of halomethanes, three hydrides and three carbonyls), ωB97M-V is off by a mean of 0.25 eV (2.1%), which passes the limit of 3% that was set beforehand, as do its trends."], "members": [{"member": "e⁻ + Ni(dmamp)2 → Ni(dmamp)⁺ + dmamp + 2 e⁻", "ωB97M-V": 10.91, "PBE0-D3(BJ)": 10.46, "r²SCAN-D4": 10.61, "B2GP-PLYP-D3(BJ)": 11.16}, {"member": "e⁻ + Ge(dmamp)2 → Ge(dmamp)⁺ + dmamp + 2 e⁻", "ωB97M-V": 9.31, "PBE0-D3(BJ)": 9.04, "r²SCAN-D4": 8.98, "B2GP-PLYP-D3(BJ)": 9.38}, {"member": "e⁻ + Sn(dmamp)2 → Sn(dmamp)⁺ + dmamp + 2 e⁻", "ωB97M-V": 9.41, "PBE0-D3(BJ)": 9.07, "r²SCAN-D4": 9.03, "B2GP-PLYP-D3(BJ)": 9.43}], "agreement": {"margin": 0.05, "all methods": {"on_each_member's_sign": {"agree": 3, "disagree": 0}, "on_each_pair's_order": {"agree": 2, "disagree": 0, "too_close_to_tell": 1}}, "PBE0-D3(BJ) against ωB97M-V": {"on_each_member's_sign": {"agree": 3, "disagree": 0}, "on_each_pair's_order": {"agree": 2, "disagree": 0, "too_close_to_tell": 1}, "mean_difference": -0.353, "mean_absolute_difference_as_percent_of_the_mean_size": 3.6, "mean_absolute_difference_in_changes_between_members_as_percent_of_their_mean_size": 11.2}, "r²SCAN-D4 against ωB97M-V": {"on_each_member's_sign": {"agree": 3, "disagree": 0}, "on_each_pair's_order": {"agree": 2, "disagree": 0, "too_close_to_tell": 1}, "mean_difference": -0.337, "mean_absolute_difference_as_percent_of_the_mean_size": 3.4, "mean_absolute_difference_in_changes_between_members_as_percent_of_their_mean_size": 5.0}, "B2GP-PLYP-D3(BJ) against ωB97M-V": {"on_each_member's_sign": {"agree": 3, "disagree": 0}, "on_each_pair's_order": {"agree": 2, "disagree": 0, "too_close_to_tell": 1}, "mean_difference": 0.113, "mean_absolute_difference_as_percent_of_the_mean_size": 1.1, "mean_absolute_difference_in_changes_between_members_as_percent_of_their_mean_size": 14.4}}}, {"quantity": "the threshold at 0 K of dissociative attachment, with the electron on what remains, in eV", "methods_and_checks": ["A threshold is the least energy that an electron has to bring for the parts at rest, with no barrier or resonance calculated, and a negative one means that the step gives out energy. Single points in PySCF, in a triple-zeta basis with diffuse functions (quadruple zeta for CCSD(T)), on ωB97X-D3(BJ) structures, with a shared spin–orbit shift and, unless the value is vertical, zero-point energy. A member may never have been made. Each ion has the lowest form that any start reached. Other isomers weren't searched for, and may lie lower. Thresholds of attachment aren't checked against measurements."], "members": [{"member": "e⁻ + Ni(dmamp)2 → Ni(dmamp)⁻ + dmamp", "note": "The methods disagree on the spin of Ni(dmamp)⁻: the singlet is lower in B2GP-PLYP-D3(BJ), by up to 0.69 eV. The relaxed Ni(dmamp)⁻ is taken as the triplet in every method. The double hybrid lies 0.63 eV outside the other functionals' range for this value. Either side may be wrong, as where one determinant describes a species badly. Its own record has more doubts.", "ωB97M-V": 4.29, "PBE0-D3(BJ)": 3.88, "r²SCAN-D4": 4.03, "B2GP-PLYP-D3(BJ)": 4.92}, {"member": "e⁻ + Ge(dmamp)2 → Ge(dmamp)⁻ (rearranged) + dmamp", "note": "Ge(dmamp)⁻ has 1 stretched or broken Ge–N bond (4.86 Å). So this value isn't comparable with an intact ion's.", "ωB97M-V": 4.06, "PBE0-D3(BJ)": 3.67, "r²SCAN-D4": 3.48, "B2GP-PLYP-D3(BJ)": 4.25}, {"member": "e⁻ + Sn(dmamp)2 → Sn(dmamp)⁻ (rearranged) + dmamp", "note": "Sn(dmamp)⁻ has 1 stretched or broken Sn–N bond (5.06 Å). So this value isn't comparable with an intact ion's.", "ωB97M-V": 3.67, "PBE0-D3(BJ)": 3.25, "r²SCAN-D4": 3.1, "B2GP-PLYP-D3(BJ)": 3.86}], "agreement": {"margin": 0.05, "all methods": {"on_each_member's_sign": {"agree": 3, "disagree": 0}, "on_each_pair's_order": {"agree": 3, "disagree": 0}}, "PBE0-D3(BJ) against ωB97M-V": {"on_each_member's_sign": {"agree": 3, "disagree": 0}, "on_each_pair's_order": {"agree": 3, "disagree": 0}, "mean_difference": -0.407, "mean_absolute_difference_as_percent_of_the_mean_size": 10.1, "mean_absolute_difference_in_changes_between_members_as_percent_of_their_mean_size": 4.8}, "r²SCAN-D4 against ωB97M-V": {"on_each_member's_sign": {"agree": 3, "disagree": 0}, "on_each_pair's_order": {"agree": 3, "disagree": 0}, "mean_difference": -0.47, "mean_absolute_difference_as_percent_of_the_mean_size": 11.7, "mean_absolute_difference_in_changes_between_members_as_percent_of_their_mean_size": 51.6}, "B2GP-PLYP-D3(BJ) against ωB97M-V": {"on_each_member's_sign": {"agree": 3, "disagree": 0}, "on_each_pair's_order": {"agree": 3, "disagree": 0}, "mean_difference": 0.337, "mean_absolute_difference_as_percent_of_the_mean_size": 8.4, "mean_absolute_difference_in_changes_between_members_as_percent_of_their_mean_size": 71.0}}}]}